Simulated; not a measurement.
{"property": "adsorption energy", "adsorbate": "O", "adsorbate_name": "oxygen atom", "adsorbate_formula": "O", "surface": "θ-TaN(0001), with a full layer of NH in the places of the next N", "series": ["Adsorption of single atoms on θ-TaN(0001), with a full layer of NH in the places of the next N, changing the element", "Adsorption of OHx on θ-TaN(0001), with a full layer of NH in the places of the next N, changing the number of H", "Adsorption of O on NHx-ended nitrides, changing the nitride"], "definition": "The energy of the slab with one adsorbate, less those of the relaxed clean slab and the free adsorbate, so that a negative one means binding. It has no zero-point, thermal or spin–orbit term.", "method": "Plane-wave PAW DFT, with a dipole correction and Gaussian smearing of 0.2 eV, extrapolated to none. r²SCAN+rVV10 relaxed the slabs at a cutoff of 570 eV with a shifted 2×2 mesh, and their energies are single points with a shifted 3×3 mesh. rev-vdW-DF2, vdW-DF2 and RPBE each relaxed the lowest structure and its references again, with no search of its own (so a looser form may be lower in it) and with the slab scaled to its own lattice, at 510 eV (570 for vdW-DF2). The free adsorbate is in a box, at Γ with 0.01 eV of smearing. The DFT code's cutoffs are the middle of a smooth edge, and its single points have its search for lower electronic states. The slab's runs have no spin, and that with the adsorbate was tested for a magnetic state.", "slab": "The slab was cut from the bulk crystal, with 7 atomic layers, and Ta outermost on both sides. The lowest 3 are held at the bulk's places. Its cell has 48 Ta, 48 N and 12 H, and one adsorbate on one side, which is 1.12 per nm².", "search": "The learned potential PET-MAD with D3 and another learned potential proposed poses from 128 starts and 8 further moves. DFT took a few steps in 10 trials, and went on to relax 2. The search didn't look for reactions with the surface or for sites beneath it, which may lie lower. Starts were put in contact, so a barrier may lie between the gas and a structure here.", "known_errors": "This sort of face wasn't checked against measurements. On others r²SCAN+rVV10 mostly bound small adsorbates too strongly, with mean errors of 23% for atoms, radicals and CO on bare metals, 31% for other molecules there and 41% on bare conducting compounds. Against the RPA on its own structures, on Cu, Ru, Mo and TiN, r²SCAN+rVV10 bound molecules more strongly by 0.42 eV on average (44%, in 38 cases), and atoms and radicals by 0.45 eV (12%, in 17). rev-vdW-DF2 did so by 21% and 13%. In 70 random cases, two searches that were at least as thorough as this one differed by over 0.05 eV in five (by up to 1.2 eV, or about 50%), and in a sixth only one of them found a minimum with the molecule whole. So a lower structure is missed in a few per cent or more. In 25 cases, 1.3 to 2 times the area moved the energy by 0.02 eV on average (1%), and 0.19 at most. On ten metallic faces two more held layers moved CO's and O's energies by 0.06 eV on average (2%), and by 0.13 at most.", "notes": ["θ-TaN has the structure of WC, and isn't the usual hexagonal phase, ε. Barrier films are mostly cubic or amorphous. The full, ordered layer is an idealised ending."], "doubts": ["Some of these results are doubtful; see the notes after them."], "adsorption_energy_eV": {"r²SCAN+rVV10": -5.41, "rev-vdW-DF2": -5.2, "vdW-DF2": -6.14, "RPBE": -5.21}, "agreement": "The 4 functionals agree on the sign. They span 0.94 eV, or 17% of r²SCAN+rVV10's value.", "the_same_from_half_of_O2_eV": {"r²SCAN+rVV10": -2.58, "rev-vdW-DF2": -2.12, "vdW-DF2": -3.45, "RPBE": -2.31}, "in_r²SCAN+rVV10": {"geometry": {"about": "A bond here is a distance within 0.4 Å of the sum of two covalent radii, or 0.3 Å with H.", "binding": "It is bonded to 1 Ta of the surface. Within the slab 3 Ta–N bonds opened.", "bonds_to_the_surface": {"adsorbate O to surface Ta (which had 6 N among its neighbours)": {"ang": [1.73], "bond_index_ICOBI": [1.9]}}, "height_of_its_lowest_O_over_the_outermost_N_ang": 2.55, "largest_move_in_the_slab_but_for_H_ang": {"Ta": 2.08}, "shortest_distance_to_its_periodic_images_ang": 10.15}, "parts_of_the_energy_eV": {"straining_the_slab": 3.24, "joining_the_two_in_those_shapes": -8.65}, "rVV10's_term_within_the_whole_eV": 0.14, "bader_charges_e": {"net_on_the_adsorbate's_atoms": -1.04, "at_its_closest_bonds_before_and_after": {"surface Ta (which had 6 N among its neighbours)": [1.88, 2.59]}}, "work_function_clean_and_covered_eV": [2.97, 3.64], "d_band_centre_of_the_clean_site_from_the_fermi_level_eV": {"Ta": 2.13}, "moments_muB": {"free_adsorbate": 2.0, "clean_slab": 0.0, "slab_with_the_adsorbate": 0.0, "of_which_on_the_adsorbate_by_hirshfeld": 0.0}, "vibrations": {"about": "Harmonic and unscaled. The slab is fixed. Modes against the surface are rough, and those under 100 cm⁻¹ aren't listed.", "adsorbed_per_cm": [918, 202, 202], "change_of_zero_point_energy_on_adsorption_eV": 0.08}, "other_relaxed_structures": [{"binding": "It has become H2O (with H2 from the slab, with no bond to the surface). Within the slab 2 N–H bonds opened.", "energy_from_the_same_zero_eV": -3.74}], "structure": {"about": "In Å, from the slab's nearest atom, with z along the outward normal.", "cell_ang": [[10.15, 0.0, 0.0], [-5.075, 8.79, 0.0], [0.0, 0.0, 28.0]], "adsorbate": ["O 0.00 0.00 1.73"], "nearest_atoms_of_the_slab": ["Ta 0.00 0.00 0.00", "H -2.52 0.00 0.14", "H 1.26 -2.19 0.14", "H 1.26 2.19 0.15", "N -1.88 0.00 -0.64", "N 0.94 -1.62 -0.64", "N 0.94 1.62 -0.64", "H -1.60 2.77 0.12", "H 3.20 0.00 0.12", "H -1.60 -2.78 0.12", "N 0.89 1.55 -3.56", "N -1.79 0.00 -3.56", "N 0.89 -1.55 -3.56"]}}, "as_the_other_functionals_relaxed_it": {"rev-vdW-DF2": {"lattice_longer_by_percent": 0.3, "bond_from_its_O_to_Ta_ang": 1.74}, "vdW-DF2": {"lattice_longer_by_percent": 2.7, "bond_from_its_O_to_Ta_ang": 1.77}, "RPBE": {"lattice_longer_by_percent": 1.2, "bond_from_its_O_to_Ta_ang": 1.75}}, "orbital_levels_from_the_vacuum_eV": {"about": "An empty level within 1.2 eV of the vacuum is left out.", "r²SCAN+rVV10": {"free_adsorbate": {"highest_filled": -7.89, "lowest_empty": -5.43}}}, "notes_on_the_results": {"doubts": ["In r²SCAN+rVV10, the DFT code gave the warning unconfirmed_nonmagnetic_state for the slab with the adsorbate."]}, "runs_below": "They are those on the slab with its adsorbate, and any that ran out of memory. The references' had like inputs, and are left out with their warnings. The first steps were stopped after six on purpose, which the DFT code can call a failure.", "run_times": ["relaxations with a learned potential, and not DFT (109 atoms): 9 s on one shared H100.", "search for poses with the learned potential PET-MAD-S 1.6.0 and D3 (109 atoms): 493 s on 16 vCPUs (AMD EPYC).", "r²SCAN+rVV10 first steps from several poses in the DFT code, 3 runs (109 atoms): 578 to 1,409 s each on 8 vCPUs (AMD EPYC).", "r²SCAN+rVV10 relaxation (109 atoms): 459 s on 8 vCPUs (AMD EPYC).", "r²SCAN+rVV10 forces at displaced structures, for vibrations, in the DFT code (109 atoms): 596 s on 8 vCPUs (AMD EPYC).", "r²SCAN+rVV10 single point (109 atoms): 8,317 s on 16 vCPUs (AMD EPYC).", "r²SCAN+rVV10 single point (109 atoms): 979 s on 8 vCPUs (AMD EPYC).", "run in the DFT code that needed more memory: 1,082 s on 8 vCPUs (AMD EPYC).", "rev-vdW-DF2 relaxation (109 atoms): 256 s on 8 vCPUs (AMD EPYC).", "rev-vdW-DF2 single point (109 atoms): 175 s on 8 vCPUs (Intel Xeon).", "vdW-DF2 relaxation (109 atoms): 234 s on 8 vCPUs (AMD EPYC).", "vdW-DF2 single point (109 atoms): 228 s on 8 vCPUs (Intel Xeon).", "RPBE relaxation (109 atoms): 223 s on 8 vCPUs (AMD EPYC).", "RPBE single point (109 atoms): 182 s on 8 vCPUs (Intel Xeon)."]}